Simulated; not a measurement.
{"material": "amorphous SiO₂/largely crystalline HfO₂ with an oxide layer of 50% Al and 50% Hg", "family": "dipole layers between amorphous silica and largely crystalline hafnia", "design": {"dopant": "Hg", "codopant": "Al", "share": 50}, "added_cations_1e14_per_cm2": {"Al": 3.63, "Hg": 3.63}, "method": "Learned potentials made this structure. NEP89 quenched the two films, and PET-MAD relaxed them, and then, with every mass set to 25 u, melted the middle of the stack at 5000 K, held it at 3200 K for 4.5 ps, cooled it to 1400 K in 9 ps and then to 100 K, and relaxed it. r²SCAN at 500 eV (PAW, Γ point, dipole correction) then relaxed it for up to 12 steps, towards 0.12 eV/Å. Atoms tagged 0 stayed where the potentials put them, and those tagged 2 moved as one body. The undoped stacks' and crystalline oxides' values were calculated beforehand in the DFT code, with the same PAW files. A threshold shift is the vacuum step of a blank, which is the same stack with a layer of HfO₂, less this stack's.", "check_against_measurements": "This method missed its check: for six elements, differences between mean shifts were 0.32 V off, where 0.25 was allowed and predicting no change gives 0.44. That supports a large change's direction, and not its size. The other quantities are unchecked. Measured with Al alone, in other stacks: +40 mV for each 10¹⁴/cm² (Suarez-Segovia et al., IEEE Electron Device Letters), and +0.12 V for 0.56 nm of its oxide (Zheng et al., IEEE Transactions on Electron Devices, 2022). No measured shift was compared for Hg.", "limits": "There is no silicon channel, gate metal or fixed charge, and the layer was put at the interface by hand. The potentials have no explicit long-range electrostatics. PET-MAD's energies favour large dipoles more than r²SCAN's do, so it probably exaggerates differences between layers. The slab's free faces can set its gap. The melt's height is fixed by an assumed volume for each oxide, which the added thickness mostly repeats.", "note": "This is one small glass. Its step scatters from glass to glass by 0.6 to 1.2 V, depending on the layer, so only the mean of many is a prediction. A state's shares are as the DFT code divides it among the atoms, and another division would give other shares.", "zero_of_the_shifts": "The blank only adds HfO₂ to HfO₂, which should shift nothing, yet its vacuum step lies 0.26 ± 0.05 V from that of the stack with no layer, for an unknown cause. So the zero of these shifts is unsure by about that much, and those from the blank were mostly more negative than the measured ones.", "threshold_shift_of_all_cells_V": {"mean": -0.323, "standard_error": 0.075, "cells": 103, "mean_from_the_stack_with_no_layer": -0.052}, "r2SCAN": {"vacuum_step_hafnia_less_silica_eV": -1.588, "slab_gap_eV": 1.672, "highest_filled_state_shares": {"Si": 0.0, "O": 0.84, "Hf": 0.03, "Hg": 0.12, "Al": 0.01}, "lowest_empty_state_shares": {"Si": 0.01, "O": 0.49, "Hf": 0.04, "Hg": 0.46, "Al": 0.01}, "threshold_shift_V": -0.106, "largest_force_left_eV_per_angstrom": 0.279, "dopants": {"Al": {"effective_coordination_number": 4.5, "oxygen_bond_angstrom": 1.818, "share_of_its_oxygens_on_Si": 0.38, "share_of_its_oxygens_on_Hf": 0.56}, "Hg": {"effective_coordination_number": 2.73, "oxygen_bond_angstrom": 2.132, "share_of_its_oxygens_on_Si": 0.36, "share_of_its_oxygens_on_Hf": 0.64}}, "Si_O_Si_bridges": 42, "oxygens_on_one_Si": 12, "O_O_bonds": 0}, "structure_from_the_learned_potentials": {"cell_angstrom": [10.5, 10.5, 29.0], "elements": "Si O O O O O Si O O O O O Si Si O Si O O O Si O O O Si O Si Si Si O O Si Si O Si Si Si O O O Si Si O Si O O Si O O O O O Si O Si O O O O Si O Si O Si O O O O O O O O O O O O O O O Hf Hf O O O O O Hf Hf Hf Hf O O O O O O O Hf O Hf Hf O Hf O Hf Hf O O O O O Hf O O O O O O Hf O O O Hf O O Hf Hf O Hf O O Hf O Hf Hf O Hf O O O O O O Hf Hf Hg O O Al Hg O O O O Al O Al O O Al O Hg Hg", "tags": "110111110011111110000100100001110110001000001000001010101010001011100111111222121221212111212211212222212221112112122112121111122212212211122211111111111111111111", "positions_angstrom": [[9.939, 2.692, 11.604], [2.691, 7.876, 13.924], [5.498, 1.942, 7.924], [5.619, 7.788, 11.88], [8.464, 2.236, 12.142], [3.633, 7.874, 10.147], [2.518, 6.841, 9.561], [4.216, 6.212, 15.393], [8.62, 5.064, 6.825], [3.021, 6.167, 8.131], [3.841, 1.615, 12.777], [7.215, 4.387, 11.255], [4.967, 8.622, 10.698], [7.034, 3.025, 12.125], [4.73, 2.581, 15.271], [9.174, 7.328, 13.284], [6.337, 6.089, 13.605], [2.45, 4.68, 5.922], [6.457, 4.384, 8.154], [3.416, 8.642, 6.386], [3.221, 0.674, 7.564], [8.312, 5.815, 9.373], [1.993, 8.897, 7.182], [6.089, 3.212, 7.102], [3.508, 8.676, 16.341], [8.752, 9.887, 7.447], [2.376, 6.126, 6.616], [6.188, 8.374, 7.937], [5.011, 3.895, 6.099], [3.784, 1.692, 10.05], [3.578, 2.506, 14.123], [4.592, 1.22, 11.398], [9.232, 0.253, 6.147], [8.555, 5.252, 10.893], [3.907, 7.774, 15.059], [0.744, 7.982, 7.708], [3.233, 3.182, 7.917], [9.786, 8.64, 7.619], [1.126, 7.633, 9.237], [7.53, 5.58, 7.941], [8.826, 3.444, 6.726], [0.48, 1.343, 7.765], [0.002, 1.269, 6.205], [3.533, 9.895, 5.355], [2.094, 5.681, 10.565], [3.462, 3.5, 6.318], [7.404, 2.807, 6.255], [4.726, 8.61, 7.319], [8.807, 0.345, 8.766], [3.287, 2.171, 5.411], [8.868, 6.42, 11.955], [3.953, 1.818, 8.466], [0.497, 2.463, 12.771], [2.821, 0.724, 5.958], [3.726, 4.092, 13.704], [9.991, 2.781, 5.798], [5.995, 2.012, 11.381], [9.069, 2.975, 8.268], [6.3, 7.673, 13.348], [6.768, 6.92, 7.519], [9.789, 1.638, 8.825], [0.836, 6.633, 6.778], [1.29, 8.759, 13.936], [7.237, 9.408, 7.273], [4.702, 10.122, 11.236], [10.35, 1.803, 10.305], [9.815, 4.222, 11.054], [3.229, 7.18, 5.705], [1.272, 0.677, 5.444], [9.367, 6.572, 14.701], [7.815, 8.27, 13.38], [6.075, 8.642, 9.511], [6.878, 4.988, 16.251], [8.852, 5.337, 19.996], [8.874, 1.73, 20.047], [9.993, 5.27, 23.595], [1.936, 5.276, 23.635], [7.504, 3.528, 21.827], [2.2, 1.883, 18.179], [0.788, 0.021, 23.215], [9.104, 6.501, 17.69], [10.031, 3.52, 21.638], [1.937, 8.77, 23.635], [8.559, 3.474, 18.14], [4.738, 5.282, 23.576], [10.308, 10.452, 19.543], [3.369, 8.775, 22.1], [10.107, 3.522, 19.45], [1.922, 5.216, 17.739], [3.332, 3.637, 17.934], [4.739, 1.782, 23.578], [1.301, 10.493, 17.628], [10.03, 7.022, 21.639], [4.779, 7.027, 21.618], [3.288, 6.736, 18.14], [6.063, 5.076, 19.513], [8.621, 5.278, 22.123], [0.857, 7.401, 17.742], [8.621, 1.778, 22.122], [0.789, 7.023, 23.217], [7.506, 7.03, 21.827], [6.029, 0.03, 23.21], [4.738, 8.78, 23.574], [2.4, 8.648, 18.003], [0.79, 3.522, 23.217], [2.25, 0.022, 21.817], [4.778, 3.525, 21.622], [10.194, 0.893, 15.176], [6.294, 7.13, 18.23], [3.627, 5.172, 20.076], [6.031, 3.529, 23.21], [0.817, 5.294, 19.405], [3.899, 8.836, 19.648], [7.178, 5.28, 23.639], [3.467, 1.789, 19.931], [2.253, 3.525, 21.82], [9.994, 8.778, 23.594], [7.515, 5.32, 18.071], [6.086, 1.852, 19.955], [1.94, 1.772, 23.634], [6.597, 10.238, 18.718], [6.031, 7.03, 23.207], [5.938, 2.956, 17.797], [1.052, 8.835, 19.704], [4.783, 6.773, 19.465], [5.577, 4.795, 14.825], [0.836, 3.333, 17.744], [3.37, 1.775, 22.103], [7.181, 1.781, 23.645], [7.502, 0.032, 21.828], [4.815, 3.49, 19.457], [7.178, 8.781, 23.64], [3.369, 5.277, 22.102], [4.913, 0.224, 19.515], [2.25, 7.025, 21.815], [8.62, 8.781, 22.121], [8.978, 8.761, 19.963], [0.088, 8.102, 13.02], [4.096, 0.836, 17.655], [4.777, 0.028, 21.621], [9.998, 1.772, 23.591], [10.029, 0.018, 21.636], [10.117, 7.09, 19.45], [7.554, 1.61, 18.427], [8.276, 2.223, 15.163], [6.605, 3.359, 13.631], [9.184, 8.762, 16.368], [5.298, 1.749, 16.666], [2.898, 4.984, 12.166], [6.9, 1.05, 16.433], [9.285, 0.437, 17.856], [0.804, 8.722, 15.508], [0.878, 1.742, 19.693], [10.212, 7.201, 16.218], [1.533, 10.243, 13.408], [10.267, 10.176, 16.429], [0.884, 5.642, 16.087], [2.228, 2.086, 14.849], [0.929, 1.258, 13.988], [5.302, 8.402, 14.414], [9.943, 4.223, 15.245], [7.384, 8.722, 17.301]]}, "structure_after_r2SCAN": {"cell_angstrom": [10.5, 10.5, 29.0], "elements": "Si O O O O O Si O O O O O Si Si O Si O O O Si O O O Si O Si Si Si O O Si Si O Si Si Si O O O Si Si O Si O O Si O O O O O Si O Si O O O O Si O Si O Si O O O O O O O O O O O O O O O Hf Hf O O O O O Hf Hf Hf Hf O O O O O O O Hf O Hf Hf O Hf O Hf Hf O O O O O Hf O O O O O O Hf O O O Hf O O Hf Hf O Hf O O Hf O Hf Hf O Hf O O O O O O Hf Hf Hg O O Al Hg O O O O Al O Al O O Al O Hg Hg", "tags": "110111110011111110000100100001110110001000001000001010101010001011100111111222121221212111212211212222212221112112122112121111122212212211122211111111111111111111", "positions_angstrom": [[9.893, 2.538, 11.598], [2.536, 7.547, 13.991], [5.498, 1.942, 7.924], [5.542, 7.61, 11.847], [8.398, 1.977, 11.975], [3.593, 7.807, 10.146], [2.474, 6.802, 9.547], [4.192, 5.933, 15.389], [8.62, 5.064, 6.825], [3.021, 6.167, 8.131], [3.614, 1.422, 12.725], [7.16, 4.21, 11.251], [4.937, 8.516, 10.683], [7.019, 2.829, 12.087], [4.609, 2.39, 15.143], [9.014, 7.148, 13.29], [6.235, 5.858, 13.565], [2.45, 4.68, 5.922], [6.457, 4.384, 8.154], [3.416, 8.642, 6.386], [3.221, 0.674, 7.564], [8.291, 5.727, 9.398], [1.993, 8.897, 7.182], [6.089, 3.212, 7.102], [3.391, 8.375, 16.351], [8.752, 9.887, 7.447], [2.376, 6.126, 6.616], [6.188, 8.374, 7.937], [5.011, 3.895, 6.099], [3.747, 1.62, 10.041], [3.396, 2.328, 14.057], [4.472, 1.084, 11.392], [9.232, 0.253, 6.147], [8.487, 5.113, 10.891], [3.803, 7.49, 15.072], [0.744, 7.982, 7.708], [3.233, 3.182, 7.917], [9.786, 8.64, 7.619], [1.102, 7.623, 9.239], [7.53, 5.58, 7.941], [8.826, 3.444, 6.726], [0.48, 1.343, 7.765], [0.002, 1.269, 6.205], [3.533, 9.895, 5.355], [2.0, 5.642, 10.542], [3.462, 3.5, 6.318], [7.404, 2.807, 6.255], [4.726, 8.61, 7.319], [8.807, 0.345, 8.766], [3.287, 2.171, 5.411], [8.732, 6.301, 11.94], [3.953, 1.818, 8.466], [0.334, 2.231, 12.841], [2.821, 0.724, 5.958], [3.654, 3.896, 13.591], [9.991, 2.781, 5.798], [5.859, 1.892, 11.483], [9.069, 2.975, 8.268], [6.176, 7.456, 13.317], [6.768, 6.92, 7.519], [9.789, 1.638, 8.825], [0.836, 6.633, 6.778], [1.169, 8.475, 14.053], [7.237, 9.408, 7.273], [4.656, 10.0, 11.258], [10.42, 1.764, 10.284], [9.744, 4.095, 11.152], [3.229, 7.18, 5.705], [1.272, 0.677, 5.444], [9.124, 6.31, 14.661], [7.669, 8.104, 13.403], [6.061, 8.592, 9.522], [6.925, 4.514, 16.116], [8.4, 4.916, 19.882], [8.475, 1.317, 19.956], [9.556, 4.852, 23.501], [1.499, 4.858, 23.54], [7.067, 3.11, 21.732], [1.858, 1.478, 18.135], [0.351, -0.397, 23.121], [8.704, 6.14, 17.64], [9.593, 3.102, 21.543], [1.5, 8.352, 23.54], [8.266, 3.057, 18.03], [4.3, 4.864, 23.482], [9.92, 10.036, 19.485], [2.931, 8.357, 22.005], [9.764, 3.06, 19.403], [1.533, 4.781, 17.746], [2.98, 3.238, 17.85], [4.302, 1.363, 23.483], [0.991, 10.135, 17.544], [9.593, 6.604, 21.544], [4.342, 6.609, 21.523], [2.934, 6.316, 17.969], [5.655, 4.7, 19.545], [8.184, 4.86, 22.028], [0.531, 6.878, 17.672], [8.183, 1.36, 22.028], [0.351, 6.605, 23.122], [7.069, 6.612, 21.732], [5.592, -0.388, 23.115], [4.3, 8.361, 23.479], [2.034, 8.21, 17.828], [0.352, 3.104, 23.122], [1.813, -0.396, 21.722], [4.34, 3.107, 21.527], [9.926, 0.608, 15.116], [5.918, 6.655, 18.106], [3.184, 4.782, 19.944], [5.593, 3.111, 23.115], [0.395, 4.864, 19.378], [3.5, 8.434, 19.479], [6.74, 4.862, 23.545], [3.086, 1.373, 19.847], [1.815, 3.107, 21.725], [9.556, 8.36, 23.5], [7.14, 4.895, 18.168], [5.693, 1.45, 19.823], [1.502, 1.353, 23.54], [6.234, 9.838, 18.602], [5.593, 6.612, 23.112], [5.649, 2.738, 17.735], [0.652, 8.415, 19.548], [4.371, 6.378, 19.363], [5.473, 4.543, 14.758], [0.488, 2.904, 17.714], [2.932, 1.356, 22.008], [6.743, 1.363, 23.55], [7.065, -0.387, 21.733], [4.419, 3.105, 19.396], [6.74, 8.363, 23.546], [2.931, 4.859, 22.008], [4.542, -0.188, 19.403], [1.812, 6.607, 21.72], [8.183, 8.362, 22.026], [8.579, 8.353, 19.848], [-0.058, 7.912, 13.119], [3.803, 0.584, 17.555], [4.34, -0.39, 21.526], [9.56, 1.354, 23.496], [9.591, -0.4, 21.541], [9.749, 6.706, 19.388], [7.19, 1.226, 18.36], [7.952, 1.47, 14.884], [6.78, 3.098, 13.674], [8.915, 8.433, 16.337], [4.974, 1.539, 16.606], [2.834, 4.839, 12.068], [6.544, 0.754, 16.352], [8.957, 0.1, 17.769], [0.653, 8.38, 15.622], [0.502, 1.314, 19.648], [9.869, 6.854, 16.222], [1.443, 9.983, 13.613], [9.98, 9.85, 16.414], [0.394, 5.088, 16.077], [2.079, 1.908, 14.847], [0.79, 1.028, 14.024], [5.159, 8.142, 14.392], [9.085, 4.116, 15.65], [7.053, 8.3, 17.232]]}, "run_times": ["melt and quench of 2 cells with the learned potential PET-MAD, 64 runs (162 atoms): 2,296 to 6,358 s each on 4 vCPUs (AMD EPYC, Intel Xeon).", "r²SCAN relaxation, 126 runs (162 atoms): 115 to 1,462 s each on 16 vCPUs (AMD EPYC, Intel Xeon).", "HSE06 single point, 4 runs (162 atoms): 617 to 666 s each on 16 vCPUs (AMD EPYC)."]}